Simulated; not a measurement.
{"material": "amorphous AlBN₂ on InGaAs₂", "family": "amorphous insulators on silicon, germanium and other cubic channels", "design": {"channel": "InGaAs2", "host": "B", "guest": "Al", "share": 0.5, "nitrogen": 1}, "what": "one periodic stack of amorphous AlBN₂ and InGaAs₂(001), with two interfaces", "formula": "Al53Ga24In24As40B53N114", "method": "A stack is periodic, with two abrupt interfaces on InGaAs₂(001), and has no native oxide, interlayer, hydrogen or fixed charge. Both of the channel's faces end in Ga and In. The insulator has just enough extra anions to take the electrons of the faces' cut bonds. The channel is an unstrained, ordered cell of eight atoms, and not a random alloy. The insulator was melted and quenched between the faces by the learned potential PET-MAD, with every mass set to 25 u, under restraints that keep the channel whole, its back bonds free of anions, the anions apart and the film unpolarised. Then r²SCAN relaxed it for up to about eight steps at one k-point, with the channel's inner planes held, and lined up the two sides by the potentials at their atoms. The insulator's edges are medians over 6 cells of the glass alone, which PET-MAD quenched and r²SCAN relaxed. They are from PBE0 with 1/ε∞ of exact exchange, in one snapshot of PET-MAD's zero-point and 300 K vibrations. The channel's edges are HSE06's at r²SCAN's lattice, with the valence edge raised as spin–orbit coupling raises r²SCAN's. The code is our DFT code, but for the channel's lattice and spin–orbit shift and the glass's ε∞, which are VASP's.", "check_against_measurements": {"summary": "This method failed its check, against internal photoemission from one group on 12 channels and photoemission from seven groups on silicon. Between channels, a change in the insulator's conduction edge over the channel's valence edge was 0.68 eV off (root mean square), where 0.5 was allowed and predicting no change gives 0.70. A change of insulator was 0.69 eV off for electrons, against 0.64, and 0.87 for holes, against 0.92. Without silica, both were about twice as far off as predicting no change. Against internal photoemission, the conduction edges of insulators other than silica lay 0.5 eV too low on silicon, on average, and 0.5 eV too high on germanium. Barriers for holes were 0.7 eV too high on average, and Al₂O₃'s and HfO₂'s on silicon 0.9 to 2.3 eV too high. Nine of the alloy channels weren't compared, SiGe among them. The channel's gap, which the barrier for electrons subtracts, is unchecked, as are the density, the permittivity and the bonds.", "properties": {}}, "caveats": ["The potential feels no long-range field, and it sets where the ions near the interface end up, and so the interface's dipole. Melting eight pairs again in r²SCAN moved their mean barriers by up to 0.7 eV, and the standard errors leave that out.", "A stack has a gap if r²SCAN gives it over 0.3 eV at its one k-point. The others are averaged in, and the mean is unsound if they are the majority.", "By our own rule, a cell is partly crystallised if its cations' strongest Bragg peak is over half a perfect crystal's. Glassy ones have 0.15 to 0.4 of it, and some lie between.", "The hybrid's gaps of these glasses can miss those of real films by about 2 eV either way. Silica's is 9.9 eV against a measured 8.9 (Afanas'ev and Stesmans, 2000)."], "this_stack": {"electron_barrier_ev": null, "hole_barrier_ev": null, "r2scan_gap_at_one_k_point_ev": 0.024}, "mean_of_all_stacks": {"electron_barrier_ev": null, "hole_barrier_ev": null, "percent_with_a_gap": 40.0}, "partly_crystallised": false, "strongest_bragg_peak_of_the_cations": 0.094, "mean_atom_of_the_channel_faces": {"bonds_to_insulator_anions": 1.812, "bonds_to_insulator_cations": 0.438, "bonds_along_the_face": 0.0, "share_with_under_four_bonds": 0.25}, "largest_force_left_ev_angstrom": 0.07, "quench_ps": 13.8, "structure_from_learned_potential": {"lattice_angstrom": [[11.782, 0.0, 0.0], [0.0, 11.782, 0.0], [0.0, 0.0, 34.517]], "sites_fractional": [["Ga", 0.0724, 0.0138, 0.4189], ["In", 0.2189, 0.2793, 0.4406], ["Ga", 0.0031, 0.5034, 0.4168], ["In", 0.2966, 0.7824, 0.4288], ["Ga", 0.4802, 0.9942, 0.4033], ["In", 0.8196, 0.2967, 0.4278], ["Ga", 0.5184, 0.5249, 0.4234], ["In", 0.7702, 0.7794, 0.4381], ["As", 0.1262, 0.379, 0.3808], ["As", 0.3786, 0.1565, 0.3826], ["As", 0.1363, 0.86, 0.3808], ["As", 0.3958, 0.6372, 0.3822], ["As", 0.6273, 0.3713, 0.3918], ["As", 0.9077, 0.1305, 0.3851], ["As", 0.6312, 0.8725, 0.383], ["As", 0.8733, 0.6399, 0.3855], ["Ga", 0.0053, 0.2535, 0.3391], ["In", 0.2584, 0.0096, 0.3404], ["Ga", 0.998, 0.7502, 0.341], ["In", 0.2596, 0.5102, 0.3403], ["Ga", 0.5044, 0.253, 0.3398], ["In", 0.7595, 0.0095, 0.3418], ["Ga", 0.5095, 0.7563, 0.3388], ["In", 0.7478, 0.5033, 0.3425], ["As", 0.1151, 0.125, 0.2987], ["As", 0.385, 0.375, 0.2987], ["As", 0.1151, 0.625, 0.2987], ["As", 0.385, 0.875, 0.2987], ["As", 0.6151, 0.125, 0.2987], ["As", 0.885, 0.375, 0.2987], ["As", 0.6151, 0.625, 0.2987], ["As", 0.885, 0.875, 0.2987], ["Ga", 0.0, 0.0, 0.256], ["In", 0.25, 0.25, 0.256], ["Ga", 0.0, 0.5, 0.256], ["In", 0.25, 0.75, 0.256], ["Ga", 0.5, 0.0, 0.256], ["In", 0.75, 0.25, 0.256], ["Ga", 0.5, 0.5, 0.256], ["In", 0.75, 0.75, 0.256], ["As", 0.1151, 0.375, 0.2133], ["As", 0.385, 0.125, 0.2133], ["As", 0.1151, 0.875, 0.2133], ["As", 0.385, 0.625, 0.2133], ["As", 0.6151, 0.375, 0.2133], ["As", 0.885, 0.125, 0.2133], ["As", 0.6151, 0.875, 0.2133], ["As", 0.885, 0.625, 0.2133], ["Ga", 0.0, 0.25, 0.1707], ["In", 0.25, 0.0, 0.1707], ["Ga", 0.0, 0.75, 0.1707], ["In", 0.25, 0.5, 0.1707], ["Ga", 0.5, 0.25, 0.1707], ["In", 0.75, 0.0, 0.1707], ["Ga", 0.5, 0.75, 0.1707], ["In", 0.75, 0.5, 0.1707], ["As", 0.1151, 0.125, 0.128], ["As", 0.385, 0.375, 0.128], ["As", 0.1151, 0.625, 0.128], ["As", 0.385, 0.875, 0.128], ["As", 0.6151, 0.125, 0.128], ["As", 0.885, 0.375, 0.128], ["As", 0.6151, 0.625, 0.128], ["As", 0.885, 0.875, 0.128], ["Ga", 0.0018, 0.0015, 0.0836], ["In", 0.2532, 0.247, 0.0835], ["Ga", 0.0037, 0.4966, 0.0827], ["In", 0.2482, 0.7554, 0.0825], ["Ga", 0.5052, 0.9972, 0.0844], ["In", 0.7478, 0.2513, 0.0856], ["Ga", 0.4931, 0.5087, 0.0849], ["In", 0.754, 0.7457, 0.0852], ["As", 0.1051, 0.3617, 0.0382], ["As", 0.4138, 0.138, 0.0415], ["As", 0.1179, 0.8821, 0.0361], ["As", 0.378, 0.6282, 0.0367], ["As", 0.6259, 0.3971, 0.0459], ["As", 0.8761, 0.1242, 0.0406], ["As", 0.616, 0.8611, 0.0412], ["As", 0.8928, 0.6326, 0.038], ["Ga", 0.9556, 0.2587, 0.9914], ["In", 0.2469, 0.0446, 0.0066], ["Ga", 0.9898, 0.7568, 0.9885], ["In", 0.257, 0.4743, 0.9977], ["Ga", 0.5171, 0.3009, 0.9964], ["In", 0.7745, 0.9635, 0.0017], ["Ga", 0.5176, 0.7305, 0.9919], ["In", 0.7424, 0.5209, 0.9955], ["Al", 0.9743, 0.8534, 0.6712], ["B", 0.7165, 0.1832, 0.6408], ["Al", 0.8697, 0.0564, 0.7923], ["N", 0.1971, 0.7174, 0.7692], ["N", 0.6867, 0.7029, 0.7618], ["Al", 0.8482, 0.5203, 0.8276], ["N", 0.3845, 0.9449, 0.4429], ["N", 0.9764, 0.4805, 0.8012], ["Al", 0.3325, 0.8048, 0.7658], ["B", 0.7399, 0.64, 0.5114], ["B", 0.2005, 0.9893, 0.8965], ["B", 0.3004, 0.9415, 0.6454], ["B", 0.6775, 0.0992, 0.9435], ["N", 0.7628, 0.0747, 0.5402], ["N", 0.0576, 0.7549, 0.8532], ["Al", 0.1001, 0.5057, 0.6172], ["B", 0.6181, 0.7155, 0.6434], ["N", 0.4654, 0.5204, 0.8959], ["B", 0.8282, 0.0197, 0.8651], ["N", 0.0649, 0.2489, 0.4786], ["B", 0.4235, 0.5679, 0.8088], ["N", 0.2729, 0.0493, 0.875], ["N", 0.7251, 0.7454, 0.9073], ["N", 0.2627, 0.8482, 0.6195], ["N", 0.8657, 0.6532, 0.5103], ["Al", 0.2784, 0.2813, 0.7759], ["N", 0.7584, 0.0353, 0.8353], ["N", 0.7593, 0.4463, 0.6741], ["N", 0.9122, 0.7793, 0.7118], ["N", 0.2325, 0.1649, 0.9641], ["N", 0.596, 0.5207, 0.7346], ["N", 0.2255, 0.7238, 0.479], ["B", 0.6254, 0.7214, 0.9349], ["N", 0.0191, 0.1488, 0.947], ["N", 0.1544, 0.1715, 0.5999], ["N", 0.674, 0.5624, 0.537], ["Al", 0.6155, 0.403, 0.6991], ["B", 0.7503, 0.3624, 0.6094], ["B", 0.969, 0.8593, 0.7831], ["N", 0.386, 0.3017, 0.738], ["N", 0.4171, 0.4112, 0.5284], ["Al", 0.365, 0.3718, 0.6906], ["Al", 0.727, 0.9518, 0.6587], ["Al", 0.2033, 0.9976, 0.7769], ["B", 0.2227, 0.8658, 0.5809], ["N", 0.0812, 0.5696, 0.7238], ["N", 0.1231, 0.8357, 0.6919], ["N", 0.0578, 0.5939, 0.4547], ["N", 0.6085, 0.8797, 0.7884], ["B", 0.159, 0.0692, 0.5845], ["N", 0.6726, 0.8807, 0.5587], ["N", 0.4006, 0.5356, 0.6851], ["B", 0.3761, 0.7682, 0.5557], ["N", 0.4789, 0.7613, 0.7461], ["Al", 0.2127, 0.5635, 0.766], ["N", 0.1843, 0.152, 0.7783], ["Al", 0.1347, 0.4109, 0.8975], ["Al", 0.9147, 0.7058, 0.5932], ["Al", 0.4758, 0.8469, 0.6231], ["Al", 0.8064, 0.8749, 0.9247], ["Al", 0.1061, 0.7619, 0.9035], ["N", 0.0676, 0.7158, 0.5147], ["N", 0.0484, 0.4311, 0.6645], ["Al", 0.996, 0.2089, 0.6097], ["Al", 0.9122, 0.1181, 0.6882], ["N", 0.4933, 0.078, 0.5677], ["Al", 0.46, 0.6018, 0.7313], ["N", 0.9177, 0.8392, 0.5464], ["B", 0.4603, 0.6256, 0.5947], ["B", 0.5063, 0.6046, 0.8683], ["N", 0.3551, 0.2401, 0.4812], ["Al", 0.9994, 0.9234, 0.5828], ["N", 0.8856, 0.9778, 0.6702], ["N", 0.6985, 0.6485, 0.6632], ["N", 0.1786, 0.2645, 0.9075], ["N", 0.4139, 0.6437, 0.8424], ["N", 0.2794, 0.9322, 0.7325], ["Al", 0.4554, 0.3744, 0.8593], ["B", 0.9003, 0.3711, 0.8791], ["N", 0.1483, 0.6088, 0.652], ["N", 0.3962, 0.9891, 0.5099], ["B", 0.0673, 0.4009, 0.805], ["N", 0.5571, 0.1119, 0.9393], ["Al", 0.5083, 0.2116, 0.7333], ["N", 0.5389, 0.8035, 0.9427], ["N", 0.2272, 0.0179, 0.6699], ["N", 0.1296, 0.9202, 0.9157], ["Al", 0.559, 0.797, 0.536], ["N", 0.5169, 0.9531, 0.8698], ["N", 0.2251, 0.6659, 0.915], ["N", 0.4971, 0.8078, 0.4863], ["N", 0.0069, 0.8063, 0.6199], ["B", 0.4348, 0.9827, 0.5489], ["Al", 0.9608, 0.5409, 0.4935], ["N", 0.6123, 0.6133, 0.9601], ["N", 0.1518, 0.9634, 0.5699], ["N", 0.2325, 0.4706, 0.8615], ["N", 0.6304, 0.621, 0.856], ["B", 0.7461, 0.313, 0.9522], ["N", 0.9945, 0.0446, 0.4689], ["Al", 0.0616, 0.7357, 0.7373], ["N", 0.7936, 0.4203, 0.865], ["B", 0.1439, 0.607, 0.9381], ["N", 0.2287, 0.3038, 0.6713], ["N", 0.7141, 0.509, 0.7967], ["N", 0.1389, 0.486, 0.9478], ["B", 0.6252, 0.5404, 0.8247], ["B", 0.4277, 0.571, 0.6484], ["N", 0.8928, 0.0, 0.8965], ["N", 0.91, 0.2482, 0.8725], ["N", 0.2562, 0.7818, 0.551], ["N", 0.7065, 0.979, 0.9425], ["N", 0.4019, 0.3905, 0.97], ["N", 0.8559, 0.9067, 0.779], ["Al", 0.3849, 0.0092, 0.7025], ["B", 0.389, 0.3238, 0.505], ["N", 0.4102, 0.2689, 0.8985], ["N", 0.6411, 0.8312, 0.6275], ["N", 0.0408, 0.4238, 0.519], ["N", 0.855, 0.1056, 0.74], ["Al", 0.1527, 0.7591, 0.6454], ["B", 0.1111, 0.327, 0.671], ["B", 0.8985, 0.9892, 0.4712], ["B", 0.5547, 0.7023, 0.4766], ["N", 0.1908, 0.4314, 0.5772], ["Al", 0.597, 0.4124, 0.7746], ["N", 0.8792, 0.3467, 0.6077], ["N", 0.6258, 0.3523, 0.949], ["B", 0.9489, 0.7401, 0.5234], ["N", 0.676, 0.7105, 0.4852], ["Al", 0.8993, 0.3434, 0.6687], ["N", 0.9228, 0.4078, 0.4607], ["N", 0.6975, 0.8869, 0.706], ["Al", 0.6225, 0.9566, 0.8328], ["B", 0.7004, 0.5752, 0.7571], ["Al", 0.1852, 0.1612, 0.6549], ["N", 0.6038, 0.2995, 0.8626], ["N", 0.5059, 0.5902, 0.4709], ["Al", 0.7984, 0.765, 0.7936], ["Al", 0.649, 0.0385, 0.5777], ["N", 0.9579, 0.7322, 0.7895], ["N", 0.4111, 0.525, 0.6084], ["N", 0.6644, 0.2846, 0.6177], ["N", 0.9837, 0.4466, 0.8923], ["N", 0.9422, 0.0787, 0.5857], ["B", 0.4299, 0.9063, 0.4807], ["Al", 0.974, 0.4988, 0.9417], ["N", 0.6863, 0.0722, 0.6277], ["N", 0.0579, 0.2885, 0.8198], ["B", 0.7326, 0.6838, 0.8712], ["Al", 0.8395, 0.9316, 0.7253], ["Al", 0.7919, 0.9162, 0.5262], ["Al", 0.8916, 0.1622, 0.9145], ["N", 0.507, 0.0627, 0.7273], ["Al", 0.2892, 0.2103, 0.8715], ["N", 0.747, 0.4962, 0.6064], ["B", 0.9756, 0.219, 0.8401], ["B", 0.6997, 0.356, 0.8639], ["N", 0.8851, 0.3711, 0.7237], ["N", 0.7638, 0.1923, 0.9432], ["Al", 0.7844, 0.2421, 0.7292], ["N", 0.9129, 0.8811, 0.9649], ["B", 0.1881, 0.7506, 0.5179], ["N", 0.9898, 0.1149, 0.8175], ["Al", 0.5555, 0.9547, 0.9234], ["N", 0.0748, 0.9096, 0.7793], ["Al", 0.7674, 0.7164, 0.711], ["N", 0.4163, 0.9495, 0.6544], ["B", 0.9592, 0.7209, 0.8332], ["Al", 0.5561, 0.2419, 0.9118], ["B", 0.6962, 0.8012, 0.5906], ["B", 0.0965, 0.5438, 0.6829], ["N", 0.328, 0.3046, 0.8274], ["B", 0.1144, 0.6721, 0.477], ["N", 0.4483, 0.2796, 0.5988], ["B", 0.7196, 0.5836, 0.5754], ["N", 0.0299, 0.6663, 0.9437], ["Al", 0.3163, 0.5852, 0.8819], ["B", 0.8507, 0.0885, 0.5634], ["N", 0.4612, 0.6697, 0.5539], ["B", 0.5403, 0.3028, 0.6295], ["N", 0.8139, 0.5676, 0.7327], ["Al", 0.5257, 0.4813, 0.9435], ["N", 0.2939, 0.8949, 0.8104], ["B", 0.1992, 0.9257, 0.7007], ["N", 0.5099, 0.333, 0.6672], ["B", 0.5824, 0.7717, 0.7691], ["B", 0.1181, 0.4235, 0.5478], ["N", 0.1858, 0.4205, 0.7893], ["N", 0.3688, 0.5632, 0.7721], ["Al", 0.321, 0.2797, 0.9413], ["Al", 0.3259, 0.0792, 0.473], ["B", 0.2493, 0.4032, 0.8283], ["Al", 0.514, 0.5384, 0.5219], ["N", 0.7581, 0.6968, 0.5859], ["N", 0.8072, 0.9243, 0.472], ["B", 0.0071, 0.3492, 0.4871], ["B", 0.0871, 0.179, 0.801], ["B", 0.7313, 0.5402, 0.6495], ["Al", 0.0052, 0.986, 0.9387], ["Al", 0.3741, 0.9497, 0.8513], ["N", 0.4972, 0.6834, 0.6321], ["N", 0.5168, 0.477, 0.816], ["N", 0.6406, 0.2923, 0.7415], ["N", 0.8513, 0.3831, 0.9642], ["N", 0.963, 0.5543, 0.5943], ["N", 0.4438, 0.8697, 0.5674], ["N", 0.8322, 0.6847, 0.8427], ["N", 0.1823, 0.0974, 0.4501], ["Al", 0.9562, 0.5038, 0.7503], ["B", 0.0786, 0.1343, 0.4715], ["B", 0.8144, 0.4653, 0.7115], ["Al", 0.5884, 0.9384, 0.7389], ["N", 0.7951, 0.2138, 0.6718], ["Al", 0.1523, 0.8035, 0.8119], ["Al", 0.354, 0.4046, 0.5804], ["B", 0.8828, 0.4715, 0.6011], ["B", 0.4638, 0.1777, 0.5831], ["B", 0.139, 0.1904, 0.9394], ["N", 0.029, 0.2183, 0.6639]]}, "structure_after_r2scan": {"lattice_angstrom": [[11.782, 0.0, 0.0], [0.0, 11.782, 0.0], [0.0, 0.0, 34.517]], "sites_fractional": [["Ga", 0.0563, 0.0103, 0.4186], ["In", 0.2116, 0.2649, 0.4409], ["Ga", 0.9914, 0.494, 0.4191], ["In", 0.2829, 0.7771, 0.4308], ["Ga", 0.4736, 0.9861, 0.4062], ["In", 0.8004, 0.278, 0.4374], ["Ga", 0.5066, 0.5166, 0.4238], ["In", 0.7563, 0.7611, 0.4428], ["As", 0.1217, 0.3753, 0.3828], ["As", 0.376, 0.1498, 0.3834], ["As", 0.1278, 0.856, 0.3818], ["As", 0.3906, 0.6389, 0.3835], ["As", 0.6183, 0.3664, 0.3921], ["As", 0.9023, 0.1309, 0.3862], ["As", 0.6275, 0.8672, 0.3856], ["As", 0.8661, 0.6331, 0.3866], ["Ga", 0.0028, 0.2509, 0.3401], ["In", 0.2531, 0.0046, 0.3414], ["Ga", 0.993, 0.7454, 0.3415], ["In", 0.2566, 0.5065, 0.3416], ["Ga", 0.5025, 0.2524, 0.3409], ["In", 0.7574, 0.0065, 0.3434], ["Ga", 0.5075, 0.7545, 0.3396], ["In", 0.7413, 0.497, 0.3434], ["As", 0.1151, 0.125, 0.2987], ["As", 0.385, 0.375, 0.2987], ["As", 0.1151, 0.625, 0.2987], ["As", 0.385, 0.875, 0.2987], ["As", 0.6151, 0.125, 0.2987], ["As", 0.885, 0.375, 0.2987], ["As", 0.6151, 0.625, 0.2987], ["As", 0.885, 0.875, 0.2987], ["Ga", 0.0, 0.0, 0.256], ["In", 0.25, 0.25, 0.256], ["Ga", 0.0, 0.5, 0.256], ["In", 0.25, 0.75, 0.256], ["Ga", 0.5, 0.0, 0.256], ["In", 0.75, 0.25, 0.256], ["Ga", 0.5, 0.5, 0.256], ["In", 0.75, 0.75, 0.256], ["As", 0.1151, 0.375, 0.2133], ["As", 0.385, 0.125, 0.2133], ["As", 0.1151, 0.875, 0.2133], ["As", 0.385, 0.625, 0.2133], ["As", 0.6151, 0.375, 0.2133], ["As", 0.885, 0.125, 0.2133], ["As", 0.6151, 0.875, 0.2133], ["As", 0.885, 0.625, 0.2133], ["Ga", 0.0, 0.25, 0.1707], ["In", 0.25, 0.0, 0.1707], ["Ga", 0.0, 0.75, 0.1707], ["In", 0.25, 0.5, 0.1707], ["Ga", 0.5, 0.25, 0.1707], ["In", 0.75, 0.0, 0.1707], ["Ga", 0.5, 0.75, 0.1707], ["In", 0.75, 0.5, 0.1707], ["As", 0.1151, 0.125, 0.128], ["As", 0.385, 0.375, 0.128], ["As", 0.1151, 0.625, 0.128], ["As", 0.385, 0.875, 0.128], ["As", 0.6151, 0.125, 0.128], ["As", 0.885, 0.375, 0.128], ["As", 0.6151, 0.625, 0.128], ["As", 0.885, 0.875, 0.128], ["Ga", 0.0003, 0.9991, 0.0851], ["In", 0.2525, 0.2461, 0.0834], ["Ga", 0.0034, 0.4943, 0.0827], ["In", 0.2487, 0.7535, 0.0841], ["Ga", 0.5079, 0.9929, 0.0851], ["In", 0.7469, 0.2514, 0.086], ["Ga", 0.4911, 0.5085, 0.0866], ["In", 0.7546, 0.7429, 0.0841], ["As", 0.094, 0.3512, 0.0398], ["As", 0.4114, 0.1304, 0.0423], ["As", 0.1152, 0.8773, 0.0393], ["As", 0.372, 0.6205, 0.0398], ["As", 0.6191, 0.3952, 0.0491], ["As", 0.8683, 0.1101, 0.0446], ["As", 0.6057, 0.851, 0.042], ["As", 0.8911, 0.6223, 0.037], ["Ga", 0.9352, 0.2402, 0.9946], ["In", 0.2395, 0.0371, 0.009], ["Ga", 0.9909, 0.7606, 0.9931], ["In", 0.2472, 0.4685, 0.0024], ["Ga", 0.5014, 0.2945, 0.0027], ["In", 0.7641, 0.9549, 0.0032], ["Ga", 0.5101, 0.707, 0.9937], ["In", 0.7404, 0.498, 0.9953], ["Al", 0.9572, 0.8314, 0.6749], ["B", 0.6994, 0.1624, 0.6447], ["Al", 0.8555, 0.0376, 0.7957], ["N", 0.183, 0.6988, 0.7724], ["N", 0.6687, 0.6856, 0.7654], ["Al", 0.8287, 0.5013, 0.8305], ["N", 0.3762, 0.9373, 0.4456], ["N", 0.9576, 0.4595, 0.8058], ["Al", 0.3157, 0.791, 0.7681], ["B", 0.7242, 0.6223, 0.5156], ["B", 0.1921, 0.9849, 0.8985], ["B", 0.2827, 0.92, 0.648], ["B", 0.6545, 0.0676, 0.9448], ["N", 0.7484, 0.0535, 0.5447], ["N", 0.0437, 0.7412, 0.8571], ["Al", 0.0815, 0.4866, 0.621], ["B", 0.6009, 0.6951, 0.6463], ["N", 0.452, 0.5061, 0.8988], ["B", 0.8151, 0.0034, 0.8675], ["N", 0.0602, 0.24, 0.4816], ["B", 0.4096, 0.5486, 0.8119], ["N", 0.2673, 0.0418, 0.8775], ["N", 0.718, 0.7217, 0.9108], ["N", 0.2469, 0.8239, 0.6232], ["N", 0.8497, 0.6365, 0.5137], ["Al", 0.2631, 0.2669, 0.7812], ["N", 0.7417, 0.0156, 0.8387], ["N", 0.7425, 0.4266, 0.6781], ["N", 0.8942, 0.7581, 0.7158], ["N", 0.2118, 0.1651, 0.9713], ["N", 0.5785, 0.5017, 0.7384], ["N", 0.2062, 0.7242, 0.4807], ["B", 0.617, 0.6968, 0.937], ["N", 0.0016, 0.1377, 0.9513], ["N", 0.1383, 0.1508, 0.6034], ["N", 0.6606, 0.5401, 0.5403], ["Al", 0.5995, 0.385, 0.7026], ["B", 0.7314, 0.3418, 0.6126], ["B", 0.9546, 0.8435, 0.7861], ["N", 0.3671, 0.287, 0.7425], ["N", 0.4046, 0.3923, 0.5324], ["Al", 0.3446, 0.353, 0.6941], ["Al", 0.7102, 0.9306, 0.6615], ["Al", 0.1874, 0.9833, 0.781], ["B", 0.2086, 0.8435, 0.5843], ["N", 0.0644, 0.546, 0.7284], ["N", 0.1064, 0.8136, 0.6963], ["N", 0.041, 0.5898, 0.4568], ["N", 0.5817, 0.8677, 0.7885], ["B", 0.1429, 0.0493, 0.587], ["N", 0.6565, 0.8622, 0.5625], ["N", 0.3832, 0.5147, 0.6881], ["B", 0.362, 0.7492, 0.5579], ["N", 0.4573, 0.7361, 0.7494], ["Al", 0.1928, 0.5434, 0.7684], ["N", 0.1691, 0.1374, 0.7866], ["Al", 0.1207, 0.4007, 0.9021], ["Al", 0.8971, 0.6874, 0.596], ["Al", 0.4581, 0.8272, 0.6254], ["Al", 0.7953, 0.8561, 0.9274], ["Al", 0.1058, 0.764, 0.9044], ["N", 0.0514, 0.7048, 0.518], ["N", 0.0287, 0.4102, 0.6684], ["Al", 0.9805, 0.1887, 0.6127], ["Al", 0.8953, 0.0975, 0.6913], ["N", 0.4764, 0.0591, 0.571], ["Al", 0.442, 0.5806, 0.734], ["N", 0.8993, 0.8166, 0.5527], ["B", 0.4456, 0.6056, 0.5978], ["B", 0.4952, 0.5891, 0.8707], ["N", 0.3421, 0.2246, 0.4839], ["Al", 0.9851, 0.9025, 0.5874], ["N", 0.8691, 0.9563, 0.6744], ["N", 0.6781, 0.6267, 0.667], ["N", 0.1634, 0.2555, 0.9128], ["N", 0.4034, 0.6268, 0.8442], ["N", 0.2606, 0.9175, 0.7362], ["Al", 0.4449, 0.3606, 0.8635], ["B", 0.8835, 0.3642, 0.8881], ["N", 0.1309, 0.5873, 0.657], ["N", 0.3754, 0.9726, 0.5133], ["B", 0.0508, 0.3835, 0.8104], ["N", 0.536, 0.0802, 0.9386], ["Al", 0.4896, 0.2006, 0.7302], ["N", 0.5267, 0.7753, 0.9446], ["N", 0.2095, 0.997, 0.6731], ["N", 0.1216, 0.9185, 0.919], ["Al", 0.5466, 0.7783, 0.5376], ["N", 0.5029, 0.9246, 0.871], ["N", 0.2313, 0.6739, 0.9149], ["N", 0.4751, 0.7905, 0.4894], ["N", 0.9917, 0.784, 0.6243], ["B", 0.4168, 0.9638, 0.5517], ["Al", 0.9493, 0.5295, 0.4953], ["N", 0.6049, 0.589, 0.9636], ["N", 0.1373, 0.9416, 0.5743], ["N", 0.2111, 0.4634, 0.8653], ["N", 0.6169, 0.6048, 0.8586], ["B", 0.7177, 0.2758, 0.9605], ["N", 0.9781, 0.0394, 0.4715], ["Al", 0.0439, 0.7124, 0.7396], ["N", 0.7792, 0.4153, 0.8734], ["B", 0.1583, 0.6165, 0.9401], ["N", 0.2101, 0.2829, 0.6752], ["N", 0.6977, 0.4887, 0.8003], ["N", 0.1464, 0.4955, 0.9501], ["B", 0.6098, 0.5236, 0.8274], ["B", 0.4117, 0.5512, 0.6514], ["N", 0.8763, 0.987, 0.9003], ["N", 0.8923, 0.2419, 0.8795], ["N", 0.2409, 0.7601, 0.5544], ["N", 0.6868, 0.9481, 0.946], ["N", 0.3861, 0.3816, 0.976], ["N", 0.8397, 0.8863, 0.7828], ["Al", 0.3634, 0.9939, 0.7041], ["B", 0.3765, 0.3078, 0.5076], ["N", 0.3939, 0.2595, 0.904], ["N", 0.6242, 0.8099, 0.6307], ["N", 0.0314, 0.416, 0.5217], ["N", 0.8403, 0.0855, 0.7437], ["Al", 0.1353, 0.7375, 0.6489], ["B", 0.093, 0.3065, 0.6737], ["B", 0.8887, 0.9744, 0.4736], ["B", 0.5363, 0.6877, 0.4795], ["N", 0.1751, 0.4137, 0.5819], ["Al", 0.5811, 0.3923, 0.7778], ["N", 0.8606, 0.3261, 0.6113], ["N", 0.5992, 0.3204, 0.9557], ["B", 0.9331, 0.7243, 0.5267], ["N", 0.6563, 0.6995, 0.4923], ["Al", 0.8804, 0.3231, 0.672], ["N", 0.9172, 0.3982, 0.4628], ["N", 0.6802, 0.8684, 0.7091], ["Al", 0.6072, 0.9343, 0.8337], ["B", 0.6822, 0.5569, 0.7599], ["Al", 0.1675, 0.1408, 0.6577], ["N", 0.5931, 0.2871, 0.8695], ["N", 0.4953, 0.5724, 0.4732], ["Al", 0.7895, 0.7397, 0.7949], ["Al", 0.6323, 0.019, 0.581], ["N", 0.9489, 0.7152, 0.7928], ["N", 0.3984, 0.5043, 0.6117], ["N", 0.6457, 0.265, 0.6225], ["N", 0.9671, 0.4335, 0.9055], ["N", 0.9264, 0.0564, 0.5909], ["B", 0.4131, 0.8922, 0.4837], ["Al", 0.9915, 0.5301, 0.9438], ["N", 0.6699, 0.0522, 0.6311], ["N", 0.0475, 0.276, 0.8295], ["B", 0.721, 0.6644, 0.8735], ["Al", 0.8229, 0.9119, 0.7287], ["Al", 0.7775, 0.8961, 0.5301], ["Al", 0.8696, 0.1473, 0.9189], ["N", 0.4854, 0.05, 0.7283], ["Al", 0.2748, 0.2026, 0.8755], ["N", 0.728, 0.4751, 0.6101], ["B", 0.9561, 0.2102, 0.8467], ["B", 0.6882, 0.3453, 0.8704], ["N", 0.8682, 0.3512, 0.7278], ["N", 0.7402, 0.1587, 0.9482], ["Al", 0.7669, 0.2212, 0.7323], ["N", 0.9029, 0.8737, 0.9685], ["B", 0.1721, 0.74, 0.5204], ["N", 0.9671, 0.107, 0.8233], ["Al", 0.5395, 0.9248, 0.9236], ["N", 0.0583, 0.8978, 0.7845], ["Al", 0.7484, 0.6966, 0.7139], ["N", 0.3984, 0.9302, 0.657], ["B", 0.948, 0.7034, 0.8362], ["Al", 0.5369, 0.2179, 0.9159], ["B", 0.679, 0.7812, 0.5937], ["B", 0.0781, 0.5215, 0.6869], ["N", 0.3143, 0.2976, 0.8328], ["B", 0.097, 0.6685, 0.4785], ["N", 0.4297, 0.2584, 0.604], ["B", 0.7034, 0.5622, 0.5787], ["N", 0.043, 0.6794, 0.9478], ["Al", 0.3055, 0.5742, 0.8829], ["B", 0.837, 0.0667, 0.5676], ["N", 0.4481, 0.6502, 0.5572], ["B", 0.5224, 0.2791, 0.6348], ["N", 0.7973, 0.5476, 0.7369], ["Al", 0.5102, 0.4597, 0.9461], ["N", 0.2757, 0.8781, 0.8138], ["B", 0.181, 0.9056, 0.7044], ["N", 0.4926, 0.3027, 0.6737], ["B", 0.5627, 0.7562, 0.7701], ["B", 0.1071, 0.4123, 0.5509], ["N", 0.1673, 0.4044, 0.7941], ["N", 0.3499, 0.5403, 0.7759], ["Al", 0.3042, 0.2726, 0.9461], ["Al", 0.3118, 0.0649, 0.4753], ["B", 0.232, 0.3927, 0.8327], ["Al", 0.5024, 0.5184, 0.5245], ["N", 0.739, 0.6753, 0.5899], ["N", 0.8021, 0.9027, 0.477], ["B", 0.0023, 0.3406, 0.4889], ["B", 0.0715, 0.1655, 0.8088], ["B", 0.7136, 0.5195, 0.6532], ["Al", 0.9918, 0.9771, 0.9402], ["Al", 0.3614, 0.9344, 0.8523], ["N", 0.4793, 0.6646, 0.6358], ["N", 0.502, 0.4588, 0.8192], ["N", 0.624, 0.274, 0.7448], ["N", 0.8134, 0.3385, 0.9764], ["N", 0.9436, 0.5351, 0.5991], ["N", 0.4273, 0.851, 0.57], ["N", 0.8206, 0.6644, 0.8451], ["N", 0.1686, 0.0846, 0.4516], ["Al", 0.9388, 0.4789, 0.7541], ["B", 0.0661, 0.1257, 0.4732], ["B", 0.7968, 0.4451, 0.7155], ["Al", 0.5728, 0.9309, 0.74], ["N", 0.7771, 0.1927, 0.676], ["Al", 0.1359, 0.7863, 0.8144], ["Al", 0.3387, 0.3856, 0.5836], ["B", 0.8644, 0.4509, 0.6045], ["B", 0.4476, 0.1593, 0.5861], ["B", 0.1206, 0.1832, 0.9444], ["N", 0.0114, 0.1974, 0.6672]]}, "definitions": "The barrier for holes is the channel's valence edge less the insulator's, and that for electrons is the insulator's conduction edge less the channel's. By our own rule, the glass's valence edge passes over one filled level for every 20 anions, which in oxides usually puts it 0.2 to 0.7 eV under the highest, and with nitrogen can put it further. Its conduction edge passes over up to as many empty levels that are spread over fewer than ten atoms.", "notes_on_the_results": {"why_null": "Most of this design's stacks have no gap, so charge can cross their interfaces and pin the line-up. The mean barriers are left null, as are those of each stack with no gap."}, "run_times": ["r²SCAN and HSE06 on the channel's crystal in our DFT code (8 atoms): 279 s on 16 vCPUs (AMD EPYC).", "melt, quench and vibrations of the glass with PET-MAD, 6 runs (148 atoms): 2,502 to 3,909 s each on 4 vCPUs (AMD EPYC, Intel Xeon).", "r²SCAN relaxation of the glass in our DFT code, 6 runs (148 atoms): 142 to 265 s each on 16 vCPUs (AMD EPYC, Intel Xeon).", "levels of the glass in our DFT code, once with HSE06 and twice with dielectric-dependent PBE0, 6 runs (148 atoms): 156 to 377 s each on 16 vCPUs (AMD EPYC, Intel Xeon).", "melt and quench of the insulator on the channel with PET-MAD, 10 runs (308 atoms): 1,417 to 2,510 s each on 16 vCPUs (AMD EPYC).", "r²SCAN relaxation of the stack in our DFT code, 10 runs (308 atoms): 220 to 495 s each on 16 vCPUs (AMD EPYC, Intel Xeon)."]}